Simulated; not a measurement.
{"formula": "SrPdAuAs2", "space_group": "P4/nmm", "property": "relaxed structure and formation energy", "method": {"name": "r²SCAN", "program": "dft", "known_error": "On compounds other than oxides and halides in our tests, it missed measured formation enthalpies by 0.06 eV per atom and volumes by 1.6% on average. Its competing phases and elements may have used any of our builds. Put on one zero, their energies agreed within 0.13 meV per atom in nine of ten, but about one magnetic run in fifty ended in another state."}, "notes": ["A learned potential took the relaxation's first steps, and DFT finished it. No distortion of lower symmetry was looked for, except any that an order of spins or orbitals brings, so the crystal may be unstable against one.", "The values with spin–orbit coupling rest on a further run, with no atom moved. All the others leave it out.", "The hull is built from a list of measured and predicted phases of these elements, in the same method. Most of those were relaxed by a learned potential and then loosely by DFT, which in a few left the potential's cell as it was.", "In our tests the cohesive energies of 22 transition metals missed by 0.4 eV per atom on average, and a compound carries its elements' errors in proportion.", "The states at the Fermi level are averaged over about 0.1 eV.", "A label such as As1 counts that element's sites, in the structure's order.", "The formation energy is relative to fcc Sr (ferromagnetic in r²SCAN, unlike the real metal; the moments lower that metal by about 8 meV per Sr atom), fcc Pd (ferromagnetic in r²SCAN, unlike the real metal; the moments lower that metal by about 10 meV per Pd atom), fcc Au and black As (not its usual form).", "Our list of phases has no other structure of this formula, so none was compared."], "values": {"formation_energy_eV_per_atom": -0.72, "energy_above_hull_meV_per_atom": 62, "cohesive_energy_eV_per_atom": 3.73, "band_gap_eV": 0.0, "states_at_fermi_level_per_eV_per_atom": 0.26, "unenhanced_sommerfeld_coefficient_mJ_per_K2_per_mol_of_atoms": 0.61, "density_g_per_cm3": 8.58, "volume_Å3_per_atom": 20.93, "magnetic_order": "none", "formation_energy_with_spin_orbit_eV_per_atom": -0.718, "band_gap_with_spin_orbit_eV": 0.0, "states_at_fermi_level_with_spin_orbit_per_eV_per_atom": 0.27, "dimensions_of_bonding": 3, "is_polar": false, "nearest_neighbours_Å": {"Pd–As": 2.48, "Au–As": 2.7, "Sr–As": 3.37}, "neighbours": {"Sr": "8 As (4 at 3.37 and 4 at 3.39 Å), 4 Au at 3.46 Å and 4 Pd at 3.47 Å", "Pd": "5 As (1 at 2.48 and 4 at 2.54 Å) [distorted PdAs₅ square pyramid]", "Au": "4 As at 2.70 Å, 4 Au at 3.20 Å and 4 Sr at 3.46 Å [AuAs₄ tetrahedron]", "As1": "4 Pd at 2.54 Å and 4 Sr at 3.37 Å", "As2": "1 Pd at 2.48 Å, 4 Au at 2.70 Å and 4 Sr at 3.39 Å"}, "shortest_distances_of_other_pairs_Å": {"Pd–Pd": 3.94}, "lowest_mixture_of_other_formulas": [{"formula": "SrAuAs", "space_group": "P6_3/mmc", "share_of_atoms": 0.427, "formation_energy_eV_per_atom": -1.062, "structure_is_from": "the Materials Project"}, {"formula": "SrPd4As6", "space_group": "C2/c", "share_of_atoms": 0.423, "formation_energy_eV_per_atom": -0.581, "structure_is_by_analogy": true}, {"formula": "Sr2Pd12As7", "space_group": "P-3", "share_of_atoms": 0.081, "formation_energy_eV_per_atom": -0.612, "structure_is_from": "Alexandria"}, {"formula": "SrAu5", "space_group": "P6/mmm", "share_of_atoms": 0.069, "formation_energy_eV_per_atom": -0.482, "structure_is_from": "the Materials Project"}], "energy_above_that_mixture_meV_per_atom": 62}, "structure": {"origin_choice": 2, "cell": {"a": 4.521, "c": 10.241}, "sites": [["Sr", "2c", 0.25, 0.25, 0.2555], ["Pd", "2c", 0.25, 0.25, 0.6129], ["Au", "2a", 0.75, 0.25, 0], ["As", "2b", 0.75, 0.25, 0.5], ["As", "2c", 0.25, 0.25, 0.855]], "relaxed_in": "r²SCAN", "before_relaxation": {"source": "a calculated one, made by putting other elements into a structure from the Materials Project or the Crystallography Open Database and relaxing it with the learned potential PET-OMat", "space_group": "P4/nmm", "origin_choice": 2, "cell": {"a": 4.585, "c": 10.228}, "sites": [["Sr", "2c", 0.25, 0.25, 0.2553], ["Pd", "2c", 0.25, 0.25, 0.612], ["Au", "2a", 0.75, 0.25, 0], ["As", "2b", 0.75, 0.25, 0.5], ["As", "2c", 0.25, 0.25, 0.8569]]}}, "notes_on_the_results": {"notes": ["Through its 8 As, Sr shares faces with 4 Sr and 5 Pd, edges with 4 Sr and 4 Au, and corners with 4 Sr, 4 Pd and 8 Au. Through its 5 As, Pd shares faces with 5 Sr, edges with 4 Pd, and corners with 4 Sr, 4 Pd (Pd–As–Pd 126°) and 4 Au. Through its 4 As, Au shares edges with 4 Sr and 4 Au, and corners with 8 Sr, 4 Pd and 4 Au (Au–As–Au 113°).", "No lower state came from starting with parallel spins."]}, "run_times": {"relaxation_and_ground_state": ["r²SCAN single point, 5 runs (10 atoms): from 9 s (192 k-points, light settings) to 16 s (432 k-points) on 4 vCPUs (AMD EPYC), summing to 62 s.", "r²SCAN relaxation (10 atoms, 192 k-points, 5 steps): 10 s on 16 vCPUs (AMD EPYC).", "r²SCAN single point with band energies (10 atoms, 216 k-points, bands at 121 k-points): 10 s on 16 vCPUs (AMD EPYC).", "r²SCAN single point with density of states (10 atoms, 147 k-points, 1,176-point k-mesh for the density of states): 8 s on 16 vCPUs (AMD EPYC).", "r²SCAN+SOC single point with density of states (10 atoms, 147 k-points, 1,176-point k-mesh for the density of states): 28 s on 16 vCPUs (AMD EPYC).", "Together these used 19 vCPU-minutes."]}}